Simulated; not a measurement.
{"material": "an amorphous solid of 10.6% BaO, 42.3% Bi₂O₃, 47.1% SiO₂ by moles", "nominal_atomic_percent": {"Ba": 2.82, "Bi": 22.64, "O": 61.95, "Si": 12.59}, "how_its_cells_were_made": "The learned potential PET-MAD-S 1.6 cooled 6 melts of about 99 atoms (starting temperature 3600 to 4300 K) at 78 to 95 K/ps, with its pressure corrected to DFT's, to 45% of their starting temperature, and then to 300 K in a few ps. VASP, in r²SCAN+rVV10 without spin, then relaxed each glass's atoms and volume at 0 K. Springs kept the hot anions from pairing. So fast a quench leaves more disorder than a real glass has, and the composition may really crystallise or unmix.", "cell": "Number 3 of 6. One cell's values scatter about the glass's.", "atoms_in_the_cell": {"Ba": 3, "Bi": 22, "O": 60, "Si": 12}, "structure": {"method": "A learned potential's quench, last relaxed in r²SCAN+rVV10 by our DFT code.", "cubic_cell_side_angstrom": 11.753, "positions_angstrom": {"Ba": [[6.38, 8.44, 6.93], [10.87, 0.64, 4.49], [6.39, 0.63, 4.58]], "Bi": [[10.6, 6.29, 0.7], [5.91, 11.74, 11.75], [5.9, 5.29, 4.01], [4.12, 8.1, 3.72], [0.9, 6.9, 3.88], [11.73, 0.22, 9.23], [3.32, 6.32, 7.44], [3.24, 10.18, 6.33], [3.51, 9.6, 9.98], [10.12, 9.11, 6.43], [10.53, 4.24, 3.72], [0.16, 10.62, 0.98], [8.76, 9.85, 10.59], [9.63, 3.62, 9.59], [2.09, 3.38, 4.04], [5.67, 0.29, 8.35], [2.86, 1.86, 9.97], [9.12, 9.02, 3.0], [11.67, 2.69, 0.23], [11.5, 5.41, 7.17], [8.22, 3.33, 6.58], [0.57, 8.41, 9.13]], "O": [[0.52, 4.98, 5.19], [8.06, 11.27, 0.58], [5.76, 7.24, 4.63], [5.19, 7.09, 2.04], [9.31, 4.11, 1.85], [11.3, 2.33, 9.85], [0.34, 8.41, 7.01], [1.31, 0.79, 10.87], [9.22, 7.31, 11.0], [0.16, 2.7, 3.3], [3.31, 7.38, 0.16], [7.06, 3.75, 0.45], [8.55, 8.3, 8.7], [0.69, 6.95, 11.6], [10.55, 9.09, 1.4], [5.22, 4.85, 6.03], [2.94, 6.31, 4.04], [8.71, 2.2, 4.98], [4.57, 10.13, 8.04], [7.32, 11.23, 7.12], [7.94, 1.75, 1.95], [4.04, 0.02, 10.38], [1.75, 1.45, 8.07], [5.66, 4.15, 9.95], [9.68, 6.79, 3.47], [9.95, 11.46, 6.65], [8.3, 8.14, 5.2], [10.36, 0.47, 1.7], [10.94, 4.57, 11.16], [4.69, 2.77, 4.52], [8.56, 1.69, 7.98], [10.0, 6.48, 6.1], [10.43, 3.65, 7.31], [3.73, 7.98, 6.34], [7.87, 5.41, 4.89], [1.75, 10.22, 8.94], [3.42, 3.11, 6.86], [2.79, 2.71, 2.12], [6.05, 2.36, 6.74], [6.47, 1.69, 10.61], [2.12, 3.49, 11.45], [9.23, 11.24, 9.08], [10.97, 10.67, 10.88], [10.63, 9.58, 4.39], [8.44, 11.28, 3.22], [5.59, 6.38, 11.27], [0.25, 5.38, 2.53], [5.09, 6.49, 8.64], [2.48, 7.58, 8.97], [7.5, 5.95, 9.47], [1.77, 1.58, 5.37], [3.88, 5.01, 1.13], [1.65, 8.09, 2.14], [6.52, 10.62, 10.12], [1.73, 9.34, 11.56], [4.9, 10.16, 5.1], [9.31, 2.42, 11.59], [10.02, 5.96, 8.87], [4.58, 2.73, 0.18], [3.87, 0.57, 6.74]], "Si": [[8.76, 0.3, 1.83], [3.28, 3.54, 0.85], [5.93, 5.77, 9.81], [8.76, 0.11, 7.66], [4.5, 6.46, 0.73], [8.91, 6.66, 4.9], [2.64, 1.65, 6.73], [4.87, 3.24, 6.05], [1.8, 7.88, 0.56], [8.44, 3.04, 1.04], [8.85, 6.9, 9.48], [5.97, 3.12, 11.17]]}}, "density": {"method": "The volume that VASP's r²SCAN+rVV10 gave after the learned potential's quench.", "known_error": "It was 4% from the measured density (root mean square) in 45 oxide glasses and dense films.", "g_per_cm3": 6.45}, "thermal_conductivity": {"method": "Calculated by the harmonic theory of Allen and Feldman, in r²SCAN+rVV10 without spin, by our plane-wave PAW DFT code. That relaxed the cell's atoms again at its volume, to 0.003 eV/Å, and found its force constants by perturbation theory, at 500 eV and Γ. They were interpolated to 4×4×4 wavevectors, with the long-ranged forces of the Born charges. A mode's diffusivity sums its couplings to the others by the heat flux, and we gave that sum's delta function a Gaussian's standard deviation of 1 meV, which is four spacings of the lower half of the modes. The modes have Bose–Einstein statistics, and the structure is frozen at every temperature. Anharmonicity, the long free paths of sound waves, any electrons' heat and a film's interfaces are left out.", "known_error": "It usually reads low, and it failed its check on films. For about 55 bulk oxide glasses at room temperature, it gave a median 0.8 of the measured value, and 0.65 to 1.1 for eight in ten. About a quarter of those were measured as diffusivities, which we multiplied by our own heat capacities. For 19 oxide and nitride films the median was 0.8 too, but that range was 0.5 to 1.6, and it predicted the changes between one laboratory's films no better than assuming none. In–Zn and In–Ga–Zn oxides read 0.45 to 0.75, and no oxide of Hf or Zr could be checked. Other temperatures are nearly unchecked, and the cold values can be much lower still, as Si₃N₄'s was at 100 K.", "at_300_k_w_per_m_k": 0.477, "along_x_y_and_z_at_300_k_w_per_m_k": [0.496, 0.468, 0.468], "by_temperature_w_per_m_k": {"100 K": 0.278, "150 K": 0.358, "200 K": 0.413, "250 K": 0.451, "300 K": 0.477, "400 K": 0.511, "500 K": 0.53, "600 K": 0.542}}, "dielectric_response": {"method": "Perturbation theory in r²SCAN+rVV10 by our DFT code, on a shifted 2×2×2 mesh, with the ions' part from the harmonic modes at Γ. One soft mode can dominate that part in a cell.", "known_error": "These weren't themselves checked against measurements. In 356 oxide cells both constants were a median 2% above those of a method in VASP, whose static constant erred by about 25% against measured oxides. That one was 1.6 to 1.8 times too high for five of nine films with much La or Zr, and only 0.4 to 0.6 of the four highest measured constants, those of Nb₂O₅, SrTa₂O₆, LaLuO₃ and a bismuth borate.", "electronic_dielectric_constant": 3.88, "static_dielectric_constant": 17.6, "mean_born_charges_e": {"Ba": 2.81, "Bi": 3.72, "O": -2.19, "Si": 3.43}}, "run_times": ["r²SCAN+rVV10 relaxation, perturbation theory with a field and Allen–Feldman sums in our DFT code (97 atoms): 722 s on 16 vCPUs (AMD EPYC)."]}